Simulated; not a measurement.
{"title": "Selective deposition: Mo(CO)₆ [hexacarbonylmolybdenum] on a layer of the inhibitor MeSO₃H [methanesulfonic acid] on amorphous SiO₂ with 4.1 OH per nm²", "layer": {"each_molecule_binds_by": "MeSO₃H + OH* → CH₃SO₃* + H₂O", "molecules_in_the_full_cell": 5, "molecules_per_nm2": 3.4, "note": "The layer is taken as given here, whether or not it would form and last at a process's temperature."}, "notation": "A star marks what is bound to the surface, and an inhibitor's group is written as its formula in square brackets.", "series": [{"series": "Selective deposition: Mo(CO)₆ [hexacarbonylmolybdenum] on a layer of MeSO₃H [methanesulfonic acid] on each surface", "what_changes": "the surface"}, {"series": "Selective deposition: each precursor on a layer of MeSO₃H [methanesulfonic acid] on amorphous SiO₂ with 4.1 OH per nm²", "what_changes": "the precursor"}, {"series": "Selective deposition: Mo(CO)₆ [hexacarbonylmolybdenum] on a layer of each inhibitor on amorphous SiO₂ with 4.1 OH per nm²", "what_changes": "the inhibitor"}], "method": {"slab": "The slab was cut from a glass that the learned potential PET-MAD-S 1.6 quenched from the melt, and that r²SCAN+rVV10 relaxed to zero stress. Its lower part is held, and the cut bonds there are capped with H or OH. That potential chose which silanols to condense, and annealed the top, and r²SCAN+rVV10 then chose among several forms. Learned potentials proposed the layer's packing. For this record DFT relaxed all but the 34 held atoms of the slab's 131 (Si₂₉C₅H₂₂S₅O₇₀), in a periodic cell of 12.05 by 12.04 Å at 91° (1.45 nm²) that is 30 Å high. Those atoms and that height are the full layer's.", "dft": "Plane-wave PAW DFT, with a cutoff of 540 eV (around which the plane waves fade out), the Γ point alone, Gaussian smearing of 0.01 eV and a dipole correction. Each gas is one molecule in a box, at the same cutoff. Structures were converged on r²SCAN+rVV10's own forces, to 0.05 eV/Å, or at worst 0.1, unless a doubt says otherwise, by our optimiser, in which a learned potential only chooses the next point. Each energy is then a single point with a search for lower electronic states, magnetic ones included. The values in HSE06-D3(BJ), optB88-vdW, rev-vdW-DF2 and ωB97M-V are such single points on r²SCAN+rVV10's structures, and not those methods' own minima or saddles.", "search": "The structures were proposed by the potential PET-MAD (PET-MAD-S 1.6, learned from r²SCAN without spin), with D3(BJ) added. For binding, the whole precursor was dropped on the layer from up to 32 starts, and the lowest were briefly annealed with the layer. A reaction's own start counts as bound too, unless the potential's way in to it has a hump that would hinder it. A lower start behind such a hump is noted, or listed as a reaction if it binds by over 1.8 eV. Each search's energies count from the lowest, in DFT, of a few forms of the layer alone, among them any lower one that it had itself made. These reactions were searched, unless a note says otherwise: the sort that is fastest on the clean face and up to two others, at the roomiest places that the layer leaves, and the likeliest of a few sorts of attack on the inhibitor. For each, the precursor was lowered into the layer from up to 32 starts, held with its bonds half made, and annealed. The lowest structures were climbed to saddles, or scanned along those bonds. Where the top was low, the precursor was also drawn back out by stages, to look for a higher point on its way in. DFT then converged the best path's top and its products, but didn't follow the path between them. A saddle has a negative curvature in DFT along the reacting bonds, and may have soft unstable motions besides. Where none was reached, the top is a structure that springs held, without the springs' energy, which can lie above or below the true saddle. Where the way in has a top too, the values are for the one whose free energy at 500 K is estimated to be higher, and each rate takes whichever is higher by its own method and temperature. A second learned potential also annealed some of the best structures, and its structure is used where DFT found that clearly lower. A lower pose or path, or another reaction altogether, may exist.", "states": "All of these are r²SCAN+rVV10's, unless a key names another method. An atom's number is its place in the cell, and a bonded neighbour is any atom within about 1.3 times the sum of the covalent radii, which at a saddle can be a mere contact. Energies count from the surface before the step, with any arriving gas far away. A slab's gap and edges are those of the whole thin slab at its k-points, surface states and underside included, so they aren't the material's own. The dipole is the whole cell's, and is positive where its positive end is on top. The room above a site is the mean distance to the inhibitors' nearest heavy atom from points 1.5, 3 and 4.5 Å above it, each counted up to 6 Å. Positions are those of the precursor and the atoms that hold it, with the vacuum along +z.", "rates": "Rates are by transition-state theory, from each named method's energies on r²SCAN+rVV10's structures, with a value for each temperature. The spread is the range of the methods' logarithms. rev-vdW-DF2 and optB88-vdW are close kin, so their agreement shows little. Gases are ideal, with their translation, rigid rotation, symmetry number and spin. Calculated vibrations are r²SCAN+rVV10's harmonic ones, of the whole molecule and of the surface's light atoms that it engages. A small imaginary one counts as real, and any under 50 cm⁻¹ is raised to that. Vibrations from the clean face are r²SCAN+rVV10's harmonic ones for the same sort of state without the inhibitor, so they leave out any entropy that crowding takes. Estimated vibrations come from a rule of ours, which turns a gas's rigid motions into soft vibrations and is fitted to calculated ones, so their prefactors are only typical ones. On 919 calculated states, most of them outside that fit, it misses the free energy's thermal part by 12% on average (about 13-fold in a rate at 280 °C), and by far more with bulky ligands, so it's shifted to match a like calculated state where there is one. For a bulky precursor that is bonded or reacting on an insulator's layer, that shift instead comes from fits of ours to how tightly its structure is held, made on about 4,000 calculated states. With each face left out in turn, they miss those states' thermal part by 5% on average (about threefold in a rate at 250 °C). They're less sure in the most crowded states, and at a top that is no saddle. Every site is taken to cover 0.2 nm², to match the calculated one, to ignore its neighbours and to trap each molecule that strikes it while it's empty. Desorption follows from that by detailed balance. “At once” marks a constant over kT/h, about 10¹³ s⁻¹, where this theory fails and no spread is given. A reaction's rate is how fast an unreacted site is converted for good, if that were its only reaction. A product can fall back until its by-product leaves, or until a further step uses it up, which is assumed to take a second. Only the time that a site spends unreacted is counted, so a rate can exceed that step's. The rate includes the wait for a molecule, so it can't exceed the collisions, and methods that all reach that limit may still differ on the barrier. Tunnelling, other conformers and a weakly bound molecule's free gliding are left out, so the spread isn't the whole error. These are single steps on an ideal face, and not rates of growth."}, "known_errors": ["This method's transition states missed our check against measurements: r²SCAN+rVV10 put 18 of 19, mostly of small molecules on silicon and metals, lower against the gas than experiments do, and was off by 0.38 eV on average (76% of their mean size, or 3.7 decades in a rate at 250 °C), and rev-vdW-DF2 by 0.30 eV (59%). A second check judged r²SCAN+rVV10's mean errors by pass marks that we fixed beforehand. Its measurements are mostly of small molecules, and its desorptions mostly of weakly bound ones, near 200 K. The 55 free-energy barriers to desorption from metals were 22% off, mostly too high, which passes, but is no better than guessing one value for all (rev-vdW-DF2 was 30% off, mostly too low, and misses). Without Au and Ag r²SCAN+rVV10's error is 32%, which would miss. The 31 on bare oxides and graphite were 18% off, which passes (rev-vdW-DF2 was 29% off, and misses). The 20 prefactors of desorption were 1.5 decades off, mostly too high, which only just passes, but is no better than guessing one value for all. The 16 free-energy barriers to a first reaction on metals were 26% off, mostly too low, which misses (rev-vdW-DF2 was 26% off, mostly too low, and misses). The 14 free-energy barriers to a layer's decomposition on metals were 51% off, mostly too high, which misses, and is no better than guessing one value for all (rev-vdW-DF2 was 50% off, and misses). The worst was four times too high, in a perfect layer that left its fragments no free site, and 3 more layers gave no value. The 10 chances that a precursor reacts at a collision were 4.2 decades off, too high in 8, which misses, and is no better than guessing one value for all (rev-vdW-DF2 was 4.0 decades off, too high in 8, and misses). About half of those references are our estimates from the dose that saturates a face, whereas the calculation is for its best site. The 12 chances that H₂ or CH₄ reacts at a collision with a metal were 1.6 decades off, too high in 12, which passes (rev-vdW-DF2 was 1.0 decades off, too high in 10, and passes). The 43 full layers' densities were 27% off, which misses. On metals the outcome was right for 42 of 43 molecules that react on heating, and 18 of 27 that leave whole, which misses. Another 5 of its slowest cases hadn't ended. No rate was checked for a precursor of Mo, Ru or Hf, on a native oxide, or for any precursor on a layer.", "The layer is one packing in a small periodic cell, on an ideal slab, and a missing molecule repeats in every cell. A real layer has a range of gaps, and boundaries and dirt, and can spread aside to make room. A co-reactant can also change it, as by hydrolysing a silane's remaining ligands. So these numbers don't say whether a real film grows. No barrier in a layer has been checked against a measurement.", "Forty cases on layers were searched again, from another seed and with twice the effort. In r²SCAN+rVV10, 76 bound states moved by 0.06 eV on average (5% of the binding), and three were lower by 0.2 to 0.9 eV. 126 reactions' tops moved by 0.15 eV (13% of their mean distance from the gas's level): 12 were lower by 0.2 to 1.3 eV, and 14 higher by 0.2 to 1.0. So the fastest rate at 250 °C moved over a hundredfold on 17 of 75 faces. Both searches share their potentials and their rules for sites, and can miss the same path.", "Outside the rates, energies are electronic ones, extrapolated to no smearing, with no zero-point, thermal or entropy terms and no spin–orbit coupling. They hold for this slab and coverage, and the slab's size wasn't varied for this case.", "These are calculated steps on ideal slabs, and no forecast of whether or where a film grows, even where the methods agree. A rule that we built on such steps called 22 of 50 published cases of selective deposition rightly (44%), where always saying “no selectivity” gets 25.", "The SiO₂ slab isn't in its lowest form. The values here count from the slab as it was prepared, unless they say otherwise."], "doubts": ["This is one patch of 1.5 nm² of one glass, whose sites differ from each other and from other patches'. It has strained small rings, and hollows about 5 Å deep."], "on_the_full_layer": {"the_layer_alone": {"room_above_the_roomiest_site_Å": 3.4, "gap_eV": {"r²SCAN+rVV10": 5.82, "HSE06-D3(BJ)": 6.9}, "band_edges_from_the_vacuum_eV": {"r²SCAN+rVV10": {"highest_filled": -7.48, "lowest_empty": -1.67}, "HSE06-D3(BJ)": {"highest_filled": -8.35, "lowest_empty": -1.44}}, "dipole_e_Å": -0.34}, "binding": {"value": {"quantity": "adsorption energy of the whole precursor, which is negative where it binds", "eV": {"r²SCAN+rVV10": -0.63, "HSE06-D3(BJ)": -0.67, "optB88-vdW": -0.78, "rev-vdW-DF2": -0.49, "ωB97M-V": -0.68}, "agreement": "The slab's 5 methods with dispersion agree on the sign, and span 0.29 eV, or 46% of r²SCAN+rVV10's value."}, "held_by": "no bond or hydrogen bond, going by distances", "shortest_distances_Å": {"its O to the face's Si": 3.16}, "height_of_its_Mo_above_the_undisturbed_layer's_highest_heavy_atom_Å": 1.0, "bader_charge_of_the_bound_molecule_e": -0.01}, "reactions": [{"sort": "loss of its CO to the gas", "equation": "Mo(CO)₆ → Mo(CO)₅* + CO", "outcome": "DFT converged a saddle, which in the learned potential leads from the whole precursor to the products. On the way in between the inhibitors, the potential found no hump that lay above both its own top of the reaction and a level 1.1 eV under the gas.", "values": [{"quantity": "energy of the saddle, from the layer and the gas apart", "eV": {"r²SCAN+rVV10": 1.4, "HSE06-D3(BJ)": 1.36, "optB88-vdW": 1.21, "rev-vdW-DF2": 1.67, "ωB97M-V": 1.15}, "agreement": "The slab's 5 methods with dispersion agree on the sign, and span 0.52 eV, or 37% of r²SCAN+rVV10's value."}, {"quantity": "barrier, from the bound precursor to the saddle", "eV": {"r²SCAN+rVV10": 2.02, "HSE06-D3(BJ)": 2.04, "optB88-vdW": 2.0, "rev-vdW-DF2": 2.15, "ωB97M-V": 1.82}, "agreement": "The slab's 5 methods with dispersion span 0.33 eV, or 16% of r²SCAN+rVV10's value."}, {"quantity": "that top less the same reaction's on the clean face, each from its own reactants apart, in its own cell and at its own best site, which needn't be the same one", "eV": {"r²SCAN+rVV10": 1.03, "HSE06-D3(BJ)": 1.11, "optB88-vdW": 1.07, "rev-vdW-DF2": 1.15, "ωB97M-V": 0.93}, "agreement": "The slab's 5 methods with dispersion agree on the sign, and span 0.22 eV, or 21% of r²SCAN+rVV10's value."}, {"quantity": "reaction energy with all the products on the surface, from the layer and the gas apart", "eV": {"r²SCAN+rVV10": 1.16, "HSE06-D3(BJ)": 1.22, "optB88-vdW": 1.03, "rev-vdW-DF2": 1.52, "ωB97M-V": 0.88}, "agreement": "The slab's 5 methods with dispersion agree on the sign, and span 0.64 eV, or 55% of r²SCAN+rVV10's value."}, {"quantity": "reaction energy with its last product in the gas, from the layer and the gas apart", "eV": {"r²SCAN+rVV10": 1.33, "HSE06-D3(BJ)": 1.34, "optB88-vdW": 1.22, "rev-vdW-DF2": 1.6, "ωB97M-V": 1.05}, "agreement": "The slab's 5 methods with dispersion agree on the sign, and span 0.55 eV, or 41% of r²SCAN+rVV10's value."}], "states": [{"state": "the reaction's top", "energy_eV": 1.4, "lengths_Å": {"Mo132–O76": 3.08, "Mo132–C133": 3.45}, "height_of_its_Mo_above_the_undisturbed_layer's_highest_heavy_atom_Å": -0.5, "bonded_neighbours_Å": {"O76": "Si69 1.61, Si67 1.62", "Mo132": "C143 1.93, C141 2.03, C139 2.03, C137 2.04, C135 2.08", "C133": "O134 1.13"}, "bader_charges_e": {"O76": -1.67, "Mo132": 1.4, "C133": 1.2}, "gap_eV": {"r²SCAN+rVV10": 2.56, "HSE06-D3(BJ)": 3.31}, "dipole_e_Å": -0.85}, {"state": "the products on the surface", "energy_eV": 1.16, "lengths_Å": {"Mo132–O76": 2.56, "Mo132–C133": 4.53}, "height_of_its_Mo_above_the_undisturbed_layer's_highest_heavy_atom_Å": -1.0, "bonded_neighbours_Å": {"O76": "Si69 1.63, Si67 1.63", "Mo132": "C143 1.94, C141 2.02, C139 2.03, C137 2.03, C135 2.08", "C133": "O134 1.13"}, "bader_charges_e": {"O76": -1.67, "Mo132": 1.41, "C133": 1.23}, "gap_eV": {"r²SCAN+rVV10": 2.86, "HSE06-D3(BJ)": 3.59}, "dipole_e_Å": -0.97}, {"state": "the surface without what leaves", "energy_eV": 1.33, "lengths_Å": {"Mo132–O76": 2.55}, "height_of_its_Mo_above_the_undisturbed_layer's_highest_heavy_atom_Å": -1.0, "bonded_neighbours_Å": {"O76": "Si69 1.63, Si67 1.63, Mo132 2.55", "Mo132": "C143 1.94, C141 2.02, C139 2.02, C137 2.04, C135 2.08, O76 2.55"}, "bader_charges_e": {"O76": -1.67, "Mo132": 1.41}, "gap_eV": {"r²SCAN+rVV10": 2.87, "HSE06-D3(BJ)": 3.6}, "dipole_e_Å": -0.92}]}, {"sort": "an attack at a lone pair of the inhibitor's O", "equation": "[CH₃O₃S]* + Mo(CO)₆ → [CH₃O₃S]Mo(CO)₅* + CO", "outcome": "DFT converged a saddle, which in the learned potential leads from the whole precursor to the products. On the way in between the inhibitors, the potential found no hump that lay above both its own top of the reaction and a level 1.1 eV under the gas.", "values": [{"quantity": "energy of the saddle, from the layer and the gas apart", "eV": {"r²SCAN+rVV10": 0.9, "HSE06-D3(BJ)": 0.87, "optB88-vdW": 0.72, "rev-vdW-DF2": 1.06, "ωB97M-V": 0.77}, "agreement": "The slab's 5 methods with dispersion agree on the sign, and span 0.34 eV, or 38% of r²SCAN+rVV10's value."}, {"quantity": "barrier, from the bound precursor to the saddle", "eV": {"r²SCAN+rVV10": 1.53, "HSE06-D3(BJ)": 1.55, "optB88-vdW": 1.5, "rev-vdW-DF2": 1.54, "ωB97M-V": 1.44}, "agreement": "The slab's 5 methods with dispersion span 0.11 eV, or 7% of r²SCAN+rVV10's value."}, {"quantity": "reaction energy with all the products on the surface, from the layer and the gas apart", "eV": {"r²SCAN+rVV10": 0.44, "HSE06-D3(BJ)": 0.41, "optB88-vdW": 0.26, "rev-vdW-DF2": 0.63, "ωB97M-V": 0.25}, "agreement": "The slab's 5 methods with dispersion agree on the sign, and span 0.38 eV, or 86% of r²SCAN+rVV10's value."}, {"quantity": "reaction energy with its last product in the gas, from the layer and the gas apart", "eV": {"r²SCAN+rVV10": 0.62, "HSE06-D3(BJ)": 0.63, "optB88-vdW": 0.5, "rev-vdW-DF2": 0.81, "ωB97M-V": 0.44}, "agreement": "The slab's 5 methods with dispersion agree on the sign, and span 0.37 eV, or 60% of r²SCAN+rVV10's value."}], "states": [{"state": "the reaction's top", "energy_eV": 0.9, "lengths_Å": {"Mo132–O96": 2.84, "Mo132–C133": 2.93}, "height_of_its_Mo_above_the_undisturbed_layer's_highest_heavy_atom_Å": 0.8, "bonded_neighbours_Å": {"O96": "S93 1.44", "Mo132": "C143 1.93, C135 2.03, C137 2.04, C141 2.06, C139 2.07", "C133": "O134 1.13"}, "bader_charges_e": {"O96": -1.4, "Mo132": 1.43, "C133": 1.17}, "gap_eV": {"r²SCAN+rVV10": 2.56, "HSE06-D3(BJ)": 3.3}, "dipole_e_Å": -0.81}, {"state": "the products on the surface", "energy_eV": 0.44, "lengths_Å": {"Mo132–O96": 2.35, "Mo132–C133": 6.06}, "height_of_its_Mo_above_the_undisturbed_layer's_highest_heavy_atom_Å": 0.1, "bonded_neighbours_Å": {"O96": "S93 1.45, Mo132 2.35", "Mo132": "C143 1.96, C135 2.03, C137 2.04, C141 2.04, C139 2.06, O96 2.35", "C133": "O134 1.12"}, "bader_charges_e": {"O96": -1.4, "Mo132": 1.45, "C133": 1.21}, "gap_eV": {"r²SCAN+rVV10": 2.92, "HSE06-D3(BJ)": 3.65}, "dipole_e_Å": -0.87}, {"state": "the surface without what leaves", "energy_eV": 0.62, "lengths_Å": {"Mo132–O96": 2.35}, "height_of_its_Mo_above_the_undisturbed_layer's_highest_heavy_atom_Å": 0.1, "bonded_neighbours_Å": {"O96": "S93 1.45, Mo132 2.35", "Mo132": "C143 1.95, C135 2.03, C137 2.04, C141 2.04, C139 2.06, O96 2.35"}, "bader_charges_e": {"O96": -1.4, "Mo132": 1.45}, "gap_eV": {"r²SCAN+rVV10": 2.92, "HSE06-D3(BJ)": 3.65}, "dipole_e_Å": -0.88}], "positions_Å": {"the reaction's top": "S93 12.17 0.05 16.47; O96 12.67 0.85 17.56; Mo132 14.88 0.31 19.26; C133 12.21 1.16 20.15; O134 11.27 0.67 20.53; C135 14.72 -1.58 18.54; O136 14.76 -2.66 18.15; C137 14.37 -0.36 21.12; O138 14.17 -0.78 22.17; C139 15.41 0.89 17.35; O140 15.63 1.16 16.27; C141 15.33 2.18 19.98; O142 15.69 3.19 20.38; C143 16.67 -0.18 19.78; O144 17.72 -0.50 20.14"}}], "rates": {"celsius": [150, 250, 350], "gas_pressure_Pa": 10, "log10_collisions_with_a_site_per_second": [4.2, 4.2, 4.1], "the_whole_molecule": {"vibrations": "estimated", "entropy_of_adsorption_J_per_mol_K_at_250_C_and_1_bar": -162, "desorption": {"log10_prefactor_per_second_at_250_C": 16.4, "arrhenius_activation_energy_eV_at_250_C": {"r²SCAN+rVV10": 0.51, "rev-vdW-DF2": 0.37, "optB88-vdW": 0.67, "HSE06-D3(BJ)": 0.56, "ωB97M-V": 0.56}, "log10_rate_constant_per_second": {"r²SCAN+rVV10": [10.3, 11.5, 12.3], "rev-vdW-DF2": [12.0, 12.8, "at once"], "optB88-vdW": [8.4, 10.0, 11.0], "HSE06-D3(BJ)": [9.7, 11.0, 11.9], "ωB97M-V": [9.7, 11.0, 11.8], "spread": [3.6, 2.8, null]}}, "log10_share_of_sites_taken_if_it_did_not_react": {"r²SCAN+rVV10": [-6.1, -7.3, -8.2], "rev-vdW-DF2": [-7.8, -8.7, -9.3], "optB88-vdW": [-4.2, -5.8, -6.9], "HSE06-D3(BJ)": [-5.5, -6.9, -7.7], "ωB97M-V": [-5.5, -6.8, -7.7], "spread": [3.6, 2.9, 2.4]}}, "reactions": [{"equation": "Mo(CO)₆ → Mo(CO)₅* + CO", "vibrations": "from the clean face and estimated", "over_its_transition_state_from_the_bound_molecule": {"log10_prefactor_per_second_at_250_C": 12.3, "log10_rate_constant_per_second": {"r²SCAN+rVV10": [-11.6, -7.0, -3.9], "rev-vdW-DF2": [-13.1, -8.3, -5.0], "optB88-vdW": [-11.3, -6.8, -3.7], "HSE06-D3(BJ)": [-11.8, -7.2, -4.0], "ωB97M-V": [-9.2, -5.1, -2.3], "spread": [3.9, 3.2, 2.7]}}, "log10_rate_per_site_per_second_if_it_were_the_only_reaction": {"r²SCAN+rVV10": [-17.7, -14.4, -12.1], "rev-vdW-DF2": [-20.9, -17.0, -14.3], "optB88-vdW": [-15.5, -12.6, -10.6], "HSE06-D3(BJ)": [-17.3, -14.0, -11.8], "ωB97M-V": [-14.7, -12.0, -10.0], "spread": [6.2, 5.0, 4.3]}}, {"equation": "[CH₃O₃S]* + Mo(CO)₆ → [CH₃O₃S]Mo(CO)₅* + CO, where the inhibitor's group is in square brackets", "vibrations": "calculated and estimated", "over_its_transition_state_from_the_bound_molecule": {"log10_prefactor_per_second_at_250_C": 12.9, "arrhenius_activation_energy_eV_at_250_C": {"r²SCAN+rVV10": 1.51, "rev-vdW-DF2": 1.53, "optB88-vdW": 1.49, "HSE06-D3(BJ)": 1.53, "ωB97M-V": 1.43}, "log10_rate_constant_per_second": {"r²SCAN+rVV10": [-5.1, -1.7, 0.7], "rev-vdW-DF2": [-5.3, -1.8, 0.6], "optB88-vdW": [-4.8, -1.4, 0.9], "HSE06-D3(BJ)": [-5.3, -1.8, 0.5], "ωB97M-V": [-4.1, -0.9, 1.4], "spread": [1.2, 0.9, 0.9]}}, "log10_reverse_rate_constant_per_second": {"r²SCAN+rVV10": [7.1, 8.1, 8.8], "rev-vdW-DF2": [7.6, 8.5, 9.2], "optB88-vdW": [7.1, 8.2, 8.9], "HSE06-D3(BJ)": [7.1, 8.1, 8.8], "ωB97M-V": [6.5, 7.6, 8.4], "spread": [1.1, 0.9, 0.8]}, "desorption_of_its_by_product": {"log10_rate_constant_per_second": {"r²SCAN+rVV10": ["at once", "at once", "at once"], "rev-vdW-DF2": ["at once", "at once", "at once"], "optB88-vdW": [12.8, "at once", "at once"], "HSE06-D3(BJ)": ["at once", "at once", "at once"], "ωB97M-V": ["at once", "at once", "at once"]}}, "log10_chance_that_a_colliding_molecule_reacts_before_it_leaves": {"r²SCAN+rVV10": [-15.4, -13.1, -11.6], "rev-vdW-DF2": [-17.2, -14.6, -12.8], "optB88-vdW": [-13.2, -11.4, -10.1], "HSE06-D3(BJ)": [-15.0, -12.9, -11.3], "ωB97M-V": [-13.8, -11.8, -10.5], "spread": [4.0, 3.2, 2.7]}, "log10_rate_per_site_per_second_if_it_were_the_only_reaction": {"r²SCAN+rVV10": [-11.2, -9.0, -7.5], "rev-vdW-DF2": [-13.0, -10.5, -8.7], "optB88-vdW": [-9.0, -7.2, -6.0], "HSE06-D3(BJ)": [-10.8, -8.7, -7.2], "ωB97M-V": [-9.6, -7.7, -6.4], "spread": [4.0, 3.3, 2.7]}}]}}, "on_the_layer_with_one_molecule_missing": {"the_layer_alone": {"room_above_the_roomiest_site_Å": 3.4, "gap_eV": {"r²SCAN+rVV10": 5.86, "HSE06-D3(BJ)": 6.96}, "band_edges_from_the_vacuum_eV": {"r²SCAN+rVV10": {"highest_filled": -7.66, "lowest_empty": -1.81}, "HSE06-D3(BJ)": {"highest_filled": -8.55, "lowest_empty": -1.59}}, "dipole_e_Å": -0.44}, "binding": {"value": {"quantity": "adsorption energy of the whole precursor, which is negative where it binds", "eV": {"r²SCAN+rVV10": -0.88, "HSE06-D3(BJ)": -0.96, "optB88-vdW": -1.11, "rev-vdW-DF2": -0.79, "ωB97M-V": -0.91}, "agreement": "The slab's 5 methods with dispersion agree on the sign, and span 0.32 eV, or 36% of r²SCAN+rVV10's value."}, "held_by": "no bond or hydrogen bond, going by distances", "shortest_distances_Å": {"its O to the face's Si": 3.35}, "height_of_its_Mo_above_the_undisturbed_layer's_highest_heavy_atom_Å": 0.3, "bader_charge_of_the_bound_molecule_e": -0.01}, "reactions": [{"sort": "loss of its CO to the gas", "equation": "Mo(CO)₆ → Mo(CO)₅* + CO", "outcome": "DFT converged a saddle, which in the learned potential leads from the whole precursor to the products. On the way in between the inhibitors, the potential found no hump that lay above both its own top of the reaction and a level 1.1 eV under the gas.", "values": [{"quantity": "energy of the saddle, from the layer and the gas apart", "eV": {"r²SCAN+rVV10": 0.62, "HSE06-D3(BJ)": 0.49, "optB88-vdW": 0.31, "rev-vdW-DF2": 0.73, "ωB97M-V": 0.41}, "agreement": "The slab's 5 methods with dispersion agree on the sign, and span 0.42 eV, or 68% of r²SCAN+rVV10's value."}, {"quantity": "barrier, from the bound precursor to the saddle", "eV": {"r²SCAN+rVV10": 1.51, "HSE06-D3(BJ)": 1.45, "optB88-vdW": 1.43, "rev-vdW-DF2": 1.52, "ωB97M-V": 1.32}, "agreement": "The slab's 5 methods with dispersion span 0.20 eV, or 13% of r²SCAN+rVV10's value."}, {"quantity": "that top less the same reaction's on the clean face, each from its own reactants apart, in its own cell and at its own best site, which needn't be the same one", "eV": {"r²SCAN+rVV10": 0.25, "HSE06-D3(BJ)": 0.24, "optB88-vdW": 0.17, "rev-vdW-DF2": 0.21, "ωB97M-V": 0.2}, "agreement": "The slab's 5 methods with dispersion agree on the sign, and span 0.08 eV, or 32% of r²SCAN+rVV10's value."}, {"quantity": "reaction energy with all the products on the surface, from the layer and the gas apart", "eV": {"r²SCAN+rVV10": 0.52, "HSE06-D3(BJ)": 0.44, "optB88-vdW": 0.25, "rev-vdW-DF2": 0.7, "ωB97M-V": 0.29}, "agreement": "The slab's 5 methods with dispersion agree on the sign, and span 0.45 eV, or 87% of r²SCAN+rVV10's value."}, {"quantity": "reaction energy with its last product in the gas, from the layer and the gas apart", "eV": {"r²SCAN+rVV10": 0.77, "HSE06-D3(BJ)": 0.71, "optB88-vdW": 0.58, "rev-vdW-DF2": 0.91, "ωB97M-V": 0.55}, "agreement": "The slab's 5 methods with dispersion agree on the sign, and span 0.36 eV, or 47% of r²SCAN+rVV10's value."}], "states": [{"state": "the reaction's top", "energy_eV": 0.62, "lengths_Å": {"Mo126–O73": 3.32, "Mo126–C127": 3.67}, "height_of_its_Mo_above_the_undisturbed_layer's_highest_heavy_atom_Å": -0.3, "bonded_neighbours_Å": {"O73": "Si75 1.61, Si67 1.63", "Mo126": "C137 1.93, C129 2.02, C133 2.04, C131 2.06, C135 2.07", "C127": "O128 1.13"}, "bader_charges_e": {"O73": -1.67, "Mo126": 1.41, "C127": 1.22}, "gap_eV": {"r²SCAN+rVV10": 2.58, "HSE06-D3(BJ)": 3.32}, "dipole_e_Å": -1.05}, {"state": "the products on the surface", "energy_eV": 0.52, "lengths_Å": {"Mo126–O73": 2.65, "Mo126–C127": 5.47}, "height_of_its_Mo_above_the_undisturbed_layer's_highest_heavy_atom_Å": -0.9, "bonded_neighbours_Å": {"O73": "Si75 1.63, Si67 1.65", "Mo126": "C137 1.94, C129 2.02, C133 2.04, C131 2.05, C135 2.07", "C127": "O128 1.13"}, "bader_charges_e": {"O73": -1.67, "Mo126": 1.41, "C127": 1.22}, "gap_eV": {"r²SCAN+rVV10": 2.61, "HSE06-D3(BJ)": 3.34}, "dipole_e_Å": -1.17}, {"state": "the surface without what leaves", "energy_eV": 0.77, "lengths_Å": {"Mo126–O73": 2.65}, "height_of_its_Mo_above_the_undisturbed_layer's_highest_heavy_atom_Å": -0.9, "bonded_neighbours_Å": {"O73": "Si75 1.63, Si67 1.65", "Mo126": "C137 1.94, C129 2.02, C133 2.03, C131 2.05, C135 2.07"}, "bader_charges_e": {"O73": -1.67, "Mo126": 1.41}, "gap_eV": {"r²SCAN+rVV10": 2.61, "HSE06-D3(BJ)": 3.33}, "dipole_e_Å": -1.2}], "positions_Å": {"the reaction's top": "Si67 3.37 10.27 13.95; O73 2.29 9.49 14.90; Si75 1.12 8.50 14.39; Mo126 2.75 9.46 18.18; C127 2.63 12.63 16.33; O128 2.34 13.55 15.74; C129 2.66 7.62 17.36; O130 2.56 6.53 16.99; C131 4.77 9.66 17.81; O132 5.90 9.76 17.72; C133 0.79 9.25 18.70; O134 -0.29 9.11 19.05; C135 2.79 11.26 19.21; O136 2.82 12.20 19.85; C137 3.23 8.56 19.82; O138 3.53 8.01 20.79"}}, {"sort": "an attack at a lone pair of the inhibitor's O", "equation": "[CH₃O₃S]* + Mo(CO)₆ → [CH₃O₃S]Mo(CO)₅* + CO", "outcome": "DFT converged a saddle, which in the learned potential leads from the whole precursor to the products. On the way in between the inhibitors, the potential found no hump that lay above both its own top of the reaction and a level 1.1 eV under the gas.", "values": [{"quantity": "energy of the saddle, from the layer and the gas apart", "eV": {"r²SCAN+rVV10": 0.75, "HSE06-D3(BJ)": 0.68, "optB88-vdW": 0.53, "rev-vdW-DF2": 0.87, "ωB97M-V": 0.62}, "agreement": "The slab's 5 methods with dispersion agree on the sign, and span 0.34 eV, or 45% of r²SCAN+rVV10's value."}, {"quantity": "barrier, from the bound precursor to the saddle", "eV": {"r²SCAN+rVV10": 1.64, "HSE06-D3(BJ)": 1.64, "optB88-vdW": 1.64, "rev-vdW-DF2": 1.66, "ωB97M-V": 1.53}, "agreement": "The slab's 5 methods with dispersion span 0.13 eV, or 8% of r²SCAN+rVV10's value."}, {"quantity": "reaction energy with all the products on the surface, from the layer and the gas apart", "eV": {"r²SCAN+rVV10": 0.38, "HSE06-D3(BJ)": 0.3, "optB88-vdW": 0.16, "rev-vdW-DF2": 0.51, "ωB97M-V": 0.22}, "agreement": "The slab's 5 methods with dispersion agree on the sign, and span 0.35 eV, or 92% of r²SCAN+rVV10's value."}, {"quantity": "reaction energy with its last product in the gas, from the layer and the gas apart", "eV": {"r²SCAN+rVV10": 0.56, "HSE06-D3(BJ)": 0.5, "optB88-vdW": 0.38, "rev-vdW-DF2": 0.66, "ωB97M-V": 0.4}, "agreement": "The slab's 5 methods with dispersion agree on the sign, and span 0.28 eV, or 50% of r²SCAN+rVV10's value."}], "states": [{"state": "the reaction's top", "energy_eV": 0.75, "lengths_Å": {"Mo126–O98": 2.84, "Mo126–C127": 3.03}, "height_of_its_Mo_above_the_undisturbed_layer's_highest_heavy_atom_Å": 0.2, "bonded_neighbours_Å": {"O98": "S95 1.44", "Mo126": "C137 1.93, C131 2.04, C135 2.05, C133 2.05, C129 2.05", "C127": "O128 1.13"}, "bader_charges_e": {"O98": -1.39, "Mo126": 1.43, "C127": 1.18}, "gap_eV": {"r²SCAN+rVV10": 2.53, "HSE06-D3(BJ)": 3.25}, "dipole_e_Å": -0.9}, {"state": "the products on the surface", "energy_eV": 0.38, "lengths_Å": {"Mo126–O98": 2.37, "Mo126–C127": 4.47}, "height_of_its_Mo_above_the_undisturbed_layer's_highest_heavy_atom_Å": 0.1, "bonded_neighbours_Å": {"O98": "S95 1.45, Mo126 2.37", "Mo126": "C137 1.95, C135 2.03, C133 2.04, C131 2.04, C129 2.05, O98 2.37", "C127": "O128 1.13"}, "bader_charges_e": {"O98": -1.4, "Mo126": 1.45, "C127": 1.21}, "gap_eV": {"r²SCAN+rVV10": 2.85, "HSE06-D3(BJ)": 3.58}, "dipole_e_Å": -1.01}, {"state": "the surface without what leaves", "energy_eV": 0.56, "lengths_Å": {"Mo126–O98": 2.37}, "height_of_its_Mo_above_the_undisturbed_layer's_highest_heavy_atom_Å": 0.0, "bonded_neighbours_Å": {"O98": "S95 1.45, Mo126 2.37", "Mo126": "C137 1.95, C135 2.03, C131 2.04, C133 2.04, C129 2.05, O98 2.37"}, "bader_charges_e": {"O98": -1.4, "Mo126": 1.45}, "gap_eV": {"r²SCAN+rVV10": 2.87, "HSE06-D3(BJ)": 3.59}, "dipole_e_Å": -1.01}]}], "rates": {"celsius": [150, 250, 350], "gas_pressure_Pa": 10, "log10_collisions_with_a_site_per_second": [4.2, 4.2, 4.1], "the_whole_molecule": {"vibrations": "estimated", "entropy_of_adsorption_J_per_mol_K_at_250_C_and_1_bar": -162, "desorption": {"log10_prefactor_per_second_at_250_C": 16.4, "arrhenius_activation_energy_eV_at_250_C": {"r²SCAN+rVV10": 0.77, "rev-vdW-DF2": 0.68, "optB88-vdW": 1.0, "HSE06-D3(BJ)": 0.85, "ωB97M-V": 0.8}, "log10_rate_constant_per_second": {"r²SCAN+rVV10": [7.2, 9.0, 10.2], "rev-vdW-DF2": [8.3, 9.9, 10.9], "optB88-vdW": [4.5, 6.8, 8.3], "HSE06-D3(BJ)": [6.3, 8.2, 9.5], "ωB97M-V": [6.9, 8.8, 10.0], "spread": [3.8, 3.1, 2.6]}}, "log10_share_of_sites_taken_if_it_did_not_react": {"r²SCAN+rVV10": [-3.0, -4.8, -6.1], "rev-vdW-DF2": [-4.1, -5.7, -6.8], "optB88-vdW": [-0.5, -2.6, -4.2], "HSE06-D3(BJ)": [-2.1, -4.1, -5.4], "ωB97M-V": [-2.7, -4.6, -5.9], "spread": [3.6, 3.1, 2.6]}}, "reactions": [{"equation": "Mo(CO)₆ → Mo(CO)₅* + CO", "vibrations": "calculated and from the clean face and estimated", "over_its_transition_state_from_the_bound_molecule": {"log10_prefactor_per_second_at_250_C": 13.1, "arrhenius_activation_energy_eV_at_250_C": {"r²SCAN+rVV10": 1.49, "rev-vdW-DF2": 1.5, "optB88-vdW": 1.41, "HSE06-D3(BJ)": 1.44, "ωB97M-V": 1.31}, "log10_rate_constant_per_second": {"r²SCAN+rVV10": [-4.7, -1.3, 1.0], "rev-vdW-DF2": [-4.9, -1.4, 0.9], "optB88-vdW": [-3.8, -0.6, 1.6], "HSE06-D3(BJ)": [-4.1, -0.8, 1.4], "ωB97M-V": [-2.5, 0.5, 2.5], "spread": [2.4, 1.9, 1.6]}}, "log10_reverse_rate_constant_per_second": {"r²SCAN+rVV10": [11.3, 11.6, 11.7], "rev-vdW-DF2": [12.2, 12.2, 12.3], "optB88-vdW": [11.7, 11.9, 12.0], "HSE06-D3(BJ)": [11.9, 12.0, 12.1], "ωB97M-V": [11.0, 11.3, 11.5], "spread": [1.2, 0.9, 0.8]}, "desorption_of_its_by_product": {"log10_prefactor_per_second_at_250_C": 14.2, "arrhenius_activation_energy_eV_at_250_C": {"r²SCAN+rVV10": 0.15, "rev-vdW-DF2": 0.13, "optB88-vdW": 0.25, "HSE06-D3(BJ)": 0.18, "ωB97M-V": 0.18}, "log10_rate_constant_per_second": {"r²SCAN+rVV10": [12.3, 12.7, 12.9], "rev-vdW-DF2": [12.6, 12.9, "at once"], "optB88-vdW": [11.2, 11.8, 12.2], "HSE06-D3(BJ)": [12.0, 12.4, 12.7], "ωB97M-V": [12.1, 12.5, 12.8], "spread": [1.4, 1.1, null]}}, "log10_chance_that_a_colliding_molecule_reacts_before_it_leaves": {"r²SCAN+rVV10": [-12.0, -10.3, -9.2], "rev-vdW-DF2": [-13.3, -11.4, -10.1], "optB88-vdW": [-8.8, -7.7, -6.9], "HSE06-D3(BJ)": [-10.6, -9.2, -8.2], "ωB97M-V": [-9.5, -8.3, -7.5], "spread": [4.5, 3.7, 3.2]}, "log10_rate_per_site_per_second_if_it_were_the_only_reaction": {"r²SCAN+rVV10": [-7.8, -6.2, -5.1], "rev-vdW-DF2": [-9.1, -7.2, -6.0], "optB88-vdW": [-4.8, -3.5, -2.8], "HSE06-D3(BJ)": [-6.4, -5.0, -4.1], "ωB97M-V": [-5.3, -4.2, -3.4], "spread": [4.3, 3.7, 3.2]}}, {"equation": "[CH₃O₃S]* + Mo(CO)₆ → [CH₃O₃S]Mo(CO)₅* + CO, where the inhibitor's group is in square brackets", "vibrations": "calculated and estimated", "over_its_transition_state_from_the_bound_molecule": {"log10_prefactor_per_second_at_250_C": 13.2, "log10_rate_constant_per_second": {"r²SCAN+rVV10": [-6.1, -2.4, 0.1], "rev-vdW-DF2": [-6.4, -2.6, -0.1], "optB88-vdW": [-6.2, -2.5, 0.1], "HSE06-D3(BJ)": [-6.2, -2.5, 0.0], "ωB97M-V": [-4.8, -1.4, 1.0], "spread": [1.6, 1.2, 1.1]}}, "log10_rate_per_site_per_second_if_it_were_the_only_reaction": {"r²SCAN+rVV10": [-9.1, -7.3, -6.0], "rev-vdW-DF2": [-10.5, -8.3, -6.9], "optB88-vdW": [-6.6, -5.1, -4.1], "HSE06-D3(BJ)": [-8.2, -6.5, -5.4], "ωB97M-V": [-7.5, -6.0, -4.9], "spread": [3.9, 3.2, 2.8]}}]}}, "run_times": ["annealing of the layer with the learned potential PET-MAD and D3(BJ), 2 runs (125 to 131 atoms): 512 to 549 s each on 16 vCPUs (AMD EPYC).", "search for the precursor's poses on the layer with the learned potential PET-MAD and D3(BJ), 2 runs (138 to 144 atoms): 697 to 784 s each on 16 vCPUs (AMD EPYC).", "search for the precursor's reaction in the layer with the learned potential PET-MAD and D3(BJ), 4 runs (138 to 144 atoms): 2,614 to 4,330 s each on 16 vCPUs (AMD EPYC).", "r²SCAN+rVV10 relaxation of a molecule in the DFT code, with the learned potential PET-MAD choosing the steps, 2 runs (2 to 13 atoms): 14 to 85 s each on 8 vCPUs (AMD EPYC).", "r²SCAN+rVV10 single point of a molecule in the DFT code, with a search for lower electronic states, 2 runs (2 to 13 atoms): 18 to 46 s each on 8 vCPUs (AMD EPYC).", "r²SCAN+rVV10 relaxation, with the learned potential PET-MAD choosing the steps, 20 runs (125 to 144 atoms): 28 to 164 s each on 16 vCPUs (AMD EPYC, Intel Xeon).", "anneals by molecular dynamics, and relaxations with a learned potential, and not DFT, 6 runs (138 to 144 atoms): 34 to 143 s each on one shared H100.", "r²SCAN+rVV10 single point, with a search for lower electronic states, 16 runs (125 to 144 atoms): 67 to 160 s each on 16 vCPUs (AMD EPYC, Intel Xeon).", "r²SCAN+rVV10 search for a saddle in the DFT code, with the learned potential PET-MAD choosing the steps, 5 runs (138 to 144 atoms): 180 to 255 s each on 16 vCPUs (AMD EPYC).", "rev-vdW-DF2 single point, with a search for lower electronic states, 2 runs (125 to 131 atoms): 60 to 61 s each on 16 vCPUs (AMD EPYC).", "optB88-vdW single point, with a search for lower electronic states, 2 runs (125 to 131 atoms): 62 to 82 s each on 16 vCPUs (AMD EPYC).", "HSE06-D3(BJ) single point, with a search for lower electronic states, 2 runs (125 to 131 atoms): 14 to 27 s each on one H200.", "ωB97M-V single point, with a search for lower electronic states, 2 runs (125 to 131 atoms): 35 to 37 s each on one H200.", "rev-vdW-DF2 single point of a molecule in the DFT code, with a search for lower electronic states, 2 runs (2 to 13 atoms): 12 to 25 s each on 8 vCPUs (AMD EPYC).", "optB88-vdW single point of a molecule in the DFT code, with a search for lower electronic states, 2 runs (2 to 13 atoms): 10 to 25 s each on 8 vCPUs (AMD EPYC).", "HSE06-D3(BJ) single point of a molecule in the DFT code, with a search for lower electronic states (13 atoms): 9 s on one H200.", "ωB97M-V single point of a molecule in the DFT code, with a search for lower electronic states (13 atoms): 17 s on one H200.", "HSE06-D3(BJ) single point of a molecule in the DFT code, with a search for lower electronic states (2 atoms): 11 s on 8 vCPUs (AMD EPYC).", "ωB97M-V single point of a molecule in the DFT code, with a search for lower electronic states (2 atoms): 28 s on 8 vCPUs (AMD EPYC).", "rev-vdW-DF2 single points on 7 structures in the DFT code, with a search for lower electronic states, 2 runs (138 to 144 atoms): 493 to 511 s each on 16 vCPUs (AMD EPYC, Intel Xeon).", "optB88-vdW single points on 7 structures in the DFT code, with a search for lower electronic states, 2 runs (138 to 144 atoms): 414 to 470 s each on 16 vCPUs (AMD EPYC).", "HSE06-D3(BJ) single points on 7 structures in the DFT code, with a search for lower electronic states, 2 runs (138 to 144 atoms): 90 to 101 s each on one H200.", "ωB97M-V single points on 7 structures in the DFT code, with a search for lower electronic states, 2 runs (138 to 144 atoms): 263 to 286 s each on one H200.", "r²SCAN+rVV10 force constants by finite differences in the DFT code, 3 runs (138 to 144 atoms): 846 to 1,262 s each on 16 vCPUs (AMD EPYC, Intel Xeon).", "r²SCAN+rVV10 force constants by finite differences in the DFT code (13 atoms): 432 s on 8 vCPUs (AMD EPYC)."]}